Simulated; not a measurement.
{"material": "amorphous La₀.₆Si₀.₄O₁.₇ on GaN", "family": "amorphous insulators on GaN and silicon carbide", "design": {"channel": "GaN", "host": "La", "guest": "Si", "share": 0.4, "nitrogen": 0}, "what": "one periodic stack of amorphous La₀.₆Si₀.₄O₁.₇ and GaN(0001), with two interfaces", "formula": "Ga120La24H18N120O77Si16", "method": "Quenched from the melt with the learned potential PET-MAD, and partly relaxed in r²SCAN with the channel's inner planes held. The barriers use this stack's line-up, HSE06 edges for the channel, and dielectric-dependent PBE0 edges for the vibrating glass. The channel is two mirrored halves, whose backs are capped with hydrogen and face each other across a gap.", "check_against_measurements": {"summary": "Barriers for holes were compared with 18 photoemission values from three groups, mostly of simple oxides on GaN. A change of insulator within one group's values was 0.63 eV off, against 1.03 eV for predicting no change, but among the metal oxides alone it was hardly better than predicting no change. Barriers for electrons failed the same check (1.6 eV off, no better than no change), and oxynitrides, the interface's own dipole and the other properties are unchecked.", "properties": {"barrier for holes": {"bar": "missed, with an error in a change of 0.63 eV, where 0.5 was allowed and predicting no change gives 1.03", "least_change_taken_as_resolved": "0.65 eV"}}, "failed": {"barrier for electrons": "an error in a change of 1.63 eV, against a bar of 0.50 and 1.60 for predicting no change"}}, "known_limit": "Against 12 measured cases on GaN and SiC, ten of this method's conduction edges were within about 0.8 eV, as often high as low. MgO's was about 3 eV too low, and that of an oxide of Al and Ti 1.5 eV too high. So a change in the barrier for electrons between insulators was no better than predicting none.", "caveats": ["By our own rule, a cell is partly crystallised if its cations' strongest Bragg peak is over half a perfect crystal's. Glassy ones have 0.15 to 0.4 of it, and some lie between.", "The hybrid's gaps of these glasses can miss those of real films by about 2 eV either way. Silica's is 9.9 eV against a measured 8.9 (Afanas'ev and Stesmans, 2000), and MgO's barriers on GaN are 2.3 eV for holes and 0.1 for electrons, against a measured 1.2 and 2.8 (Supardan and colleagues, 2019)."], "against_photoemission": "This very pair wasn't compared. In the check's La₂O₃ on GaN, the barrier for holes is 0.97 eV below one group's measured value. This design may miss by another amount.", "quench_ps": 13.8, "partly_crystallised": false, "strongest_bragg_peak_of_the_cations": 0.197, "barriers_ev": {"electrons": 2.335, "holes": 1.02}, "r2scan_gap_at_one_k_point_ev": 2.136, "largest_force_left_ev_angstrom": 0.097, "structure_from_learned_potential": {"lattice_angstrom": [[9.567, 5.524, 0.0], [-9.567, 5.524, 0.0], [0.0, 0.0, 48.415]], "sites_fractional": [["Ga", 0.001, 0.5129, 0.581], ["Ga", 0.1732, 0.8493, 0.5756], ["Ga", 0.0008, 0.0007, 0.5796], ["Ga", 0.1748, 0.3317, 0.5778], ["Ga", 0.3326, 0.6593, 0.5801], ["Ga", 0.3169, 0.1365, 0.5799], ["Ga", 0.5046, 0.4964, 0.579], ["Ga", 0.6684, 0.8337, 0.5791], ["Ga", 0.5047, 0.9963, 0.5801], ["Ga", 0.6596, 0.325, 0.5785], ["Ga", 0.8341, 0.6719, 0.5776], ["Ga", 0.8414, 0.171, 0.5826], ["N", 0.1712, 0.6733, 0.5673], ["N", 0.3497, 1.0, 0.5622], ["N", 0.1658, 0.1615, 0.5658], ["N", 0.3404, 0.5011, 0.5656], ["N", 0.4991, 0.8266, 0.5672], ["N", 0.4883, 0.3197, 0.5674], ["N", 0.6679, 0.6673, 0.5652], ["N", 0.834, 0.0044, 0.5663], ["N", 0.6732, 0.1653, 0.5674], ["N", 0.8279, 0.4987, 0.5672], ["N", 0.9982, 0.8339, 0.5646], ["N", 0.0066, 0.343, 0.5689], ["Ga", 0.1678, 0.6674, 0.5262], ["Ga", 0.3362, 0.0012, 0.5239], ["Ga", 0.1668, 0.1654, 0.5256], ["Ga", 0.335, 0.5009, 0.5256], ["Ga", 0.4996, 0.8326, 0.5264], ["Ga", 0.4975, 0.3308, 0.5265], ["Ga", 0.6667, 0.6671, 0.5254], ["Ga", 0.8334, 0.0012, 0.5263], ["Ga", 0.6674, 0.1654, 0.5266], ["Ga", 0.8326, 0.4998, 0.526], ["Ga", 0.9993, 0.8338, 0.5249], ["Ga", 0.9999, 0.3342, 0.527], ["N", 0.0, 0.5, 0.5127], ["N", 0.1667, 0.8333, 0.5127], ["N", 0.0, 0.0, 0.5127], ["N", 0.1667, 0.3333, 0.5127], ["N", 0.3333, 0.6667, 0.5127], ["N", 0.3333, 0.1667, 0.5127], ["N", 0.5, 0.5, 0.5127], ["N", 0.6667, 0.8333, 0.5127], ["N", 0.5, 0.0, 0.5127], ["N", 0.6667, 0.3333, 0.5127], ["N", 0.8333, 0.6667, 0.5127], ["N", 0.8333, 0.1667, 0.5127], ["Ga", 0.0, 0.5, 0.4722], ["Ga", 0.1667, 0.8333, 0.4722], ["Ga", 0.0, 0.0, 0.4722], ["Ga", 0.1667, 0.3333, 0.4722], ["Ga", 0.3333, 0.6667, 0.4722], ["Ga", 0.3333, 0.1667, 0.4722], ["Ga", 0.5, 0.5, 0.4722], ["Ga", 0.6667, 0.8333, 0.4722], ["Ga", 0.5, 0.0, 0.4722], ["Ga", 0.6667, 0.3333, 0.4722], ["Ga", 0.8333, 0.6667, 0.4722], ["Ga", 0.8333, 0.1667, 0.4722], ["N", 0.1667, 0.6667, 0.459], ["N", 0.3333, 1.0, 0.459], ["N", 0.1667, 0.1667, 0.459], ["N", 0.3333, 0.5, 0.459], ["N", 0.5, 0.8333, 0.459], ["N", 0.5, 0.3333, 0.459], ["N", 0.6667, 0.6667, 0.459], ["N", 0.8333, 1.0, 0.459], ["N", 0.6667, 0.1667, 0.459], ["N", 0.8333, 0.5, 0.459], ["N", 0.0, 0.8333, 0.459], ["N", 1.0, 0.3333, 0.459], ["Ga", 0.1667, 0.6667, 0.4186], ["Ga", 0.3333, 1.0, 0.4186], ["Ga", 0.1667, 0.1667, 0.4186], ["Ga", 0.3333, 0.5, 0.4186], ["Ga", 0.5, 0.8333, 0.4186], ["Ga", 0.5, 0.3333, 0.4186], ["Ga", 0.6667, 0.6667, 0.4186], ["Ga", 0.8333, 1.0, 0.4186], ["Ga", 0.6667, 0.1667, 0.4186], ["Ga", 0.8333, 0.5, 0.4186], ["Ga", 0.0, 0.8333, 0.4186], ["Ga", 1.0, 0.3333, 0.4186], ["N", 0.0, 0.5, 0.4054], ["N", 0.1667, 0.8333, 0.4054], ["N", 0.0, 0.0, 0.4054], ["N", 0.1667, 0.3333, 0.4054], ["N", 0.3333, 0.6667, 0.4054], ["N", 0.3333, 0.1667, 0.4054], ["N", 0.5, 0.5, 0.4054], ["N", 0.6667, 0.8333, 0.4054], ["N", 0.5, 0.0, 0.4054], ["N", 0.6667, 0.3333, 0.4054], ["N", 0.8333, 0.6667, 0.4054], ["N", 0.8333, 0.1667, 0.4054], ["Ga", 0.0, 0.5, 0.3649], ["Ga", 0.1667, 0.8333, 0.3649], ["Ga", 0.0, 0.0, 0.3649], ["Ga", 0.1667, 0.3333, 0.3649], ["Ga", 0.3333, 0.6667, 0.3649], ["Ga", 0.3333, 0.1667, 0.3649], ["Ga", 0.5, 0.5, 0.3649], ["Ga", 0.6667, 0.8333, 0.3649], ["Ga", 0.5, 0.0, 0.3649], ["Ga", 0.6667, 0.3333, 0.3649], ["Ga", 0.8333, 0.6667, 0.3649], ["Ga", 0.8333, 0.1667, 0.3649], ["N", 0.1667, 0.6667, 0.3517], ["N", 0.3333, 1.0, 0.3517], ["N", 0.1667, 0.1667, 0.3517], ["N", 0.3333, 0.5, 0.3517], ["N", 0.5, 0.8333, 0.3517], ["N", 0.5, 0.3333, 0.3517], ["N", 0.6667, 0.6667, 0.3517], ["N", 0.8333, 1.0, 0.3517], ["N", 0.6667, 0.1667, 0.3517], ["N", 0.8333, 0.5, 0.3517], ["N", 0.0, 0.8333, 0.3517], ["N", 1.0, 0.3333, 0.3517], ["H", 0.3333, 1.0, 0.3307], ["H", 0.1667, 0.1667, 0.3307], ["H", 0.3333, 0.5, 0.3307], ["H", 0.5, 0.8333, 0.3307], ["H", 0.6667, 0.6667, 0.3307], ["H", 0.6667, 0.1667, 0.3307], ["H", 0.8333, 0.5, 0.3307], ["H", 0.0, 0.8333, 0.3307], ["H", 1.0, 0.3333, 0.3307], ["Ga", 0.9926, 0.4949, 0.9989], ["Ga", 0.1712, 0.8313, 0.998], ["Ga", 0.0069, 0.0063, 0.9978], ["Ga", 0.1696, 0.3413, 0.0006], ["Ga", 0.3352, 0.6662, 0.0087], ["Ga", 0.3413, 0.1655, 0.9972], ["Ga", 0.4964, 0.4937, 0.9987], ["Ga", 0.6629, 0.8255, 0.9995], ["Ga", 0.5054, 0.0021, 0.9997], ["Ga", 0.6701, 0.3348, 0.0004], ["Ga", 0.8299, 0.6634, 0.9987], ["Ga", 0.8331, 0.1629, 0.0095], ["N", 0.164, 0.6614, 0.0128], ["N", 0.3365, 0.9975, 0.0121], ["N", 0.1738, 0.1723, 0.0118], ["N", 0.337, 0.5012, 0.015], ["N", 0.5018, 0.8353, 0.0141], ["N", 0.5014, 0.3299, 0.0133], ["N", 0.6632, 0.6621, 0.0129], ["N", 0.833, 0.994, 0.0126], ["N", 0.6675, 0.1665, 0.0147], ["N", 0.8344, 0.502, 0.0138], ["N", 0.0025, 0.8346, 0.0111], ["N", 0.9989, 0.3325, 0.0143], ["Ga", 0.1641, 0.6665, 0.0542], ["Ga", 0.3333, 0.0002, 0.0529], ["Ga", 0.1684, 0.167, 0.0526], ["Ga", 0.3346, 0.4983, 0.0551], ["Ga", 0.5023, 0.8358, 0.0548], ["Ga", 0.4995, 0.3324, 0.0532], ["Ga", 0.6661, 0.6649, 0.0531], ["Ga", 0.8339, 0.9964, 0.0543], ["Ga", 0.6645, 0.1673, 0.055], ["Ga", 0.8332, 0.5006, 0.0536], ["Ga", 0.0, 0.8331, 0.0524], ["Ga", 0.0023, 0.336, 0.0549], ["N", 0.0, 0.5, 0.0669], ["N", 0.1667, 0.8333, 0.0669], ["N", 0.0, 0.0, 0.0669], ["N", 0.1667, 0.3333, 0.0669], ["N", 0.3333, 0.6667, 0.0669], ["N", 0.3333, 0.1667, 0.0669], ["N", 0.5, 0.5, 0.0669], ["N", 0.6667, 0.8333, 0.0669], ["N", 0.5, 0.0, 0.0669], ["N", 0.6667, 0.3333, 0.0669], ["N", 0.8333, 0.6667, 0.0669], ["N", 0.8333, 0.1667, 0.0669], ["Ga", 0.0, 0.5, 0.1073], ["Ga", 0.1667, 0.8333, 0.1073], ["Ga", 0.0, 0.0, 0.1073], ["Ga", 0.1667, 0.3333, 0.1073], ["Ga", 0.3333, 0.6667, 0.1073], ["Ga", 0.3333, 0.1667, 0.1073], ["Ga", 0.5, 0.5, 0.1073], ["Ga", 0.6667, 0.8333, 0.1073], ["Ga", 0.5, 0.0, 0.1073], ["Ga", 0.6667, 0.3333, 0.1073], ["Ga", 0.8333, 0.6667, 0.1073], ["Ga", 0.8333, 0.1667, 0.1073], ["N", 0.1667, 0.6667, 0.1205], ["N", 0.3333, 1.0, 0.1205], ["N", 0.1667, 0.1667, 0.1205], ["N", 0.3333, 0.5, 0.1205], ["N", 0.5, 0.8333, 0.1205], ["N", 0.5, 0.3333, 0.1205], ["N", 0.6667, 0.6667, 0.1205], ["N", 0.8333, 1.0, 0.1205], ["N", 0.6667, 0.1667, 0.1205], ["N", 0.8333, 0.5, 0.1205], ["N", 0.0, 0.8333, 0.1205], ["N", 1.0, 0.3333, 0.1205], ["Ga", 0.1667, 0.6667, 0.1609], ["Ga", 0.3333, 1.0, 0.1609], ["Ga", 0.1667, 0.1667, 0.1609], ["Ga", 0.3333, 0.5, 0.1609], ["Ga", 0.5, 0.8333, 0.1609], ["Ga", 0.5, 0.3333, 0.1609], ["Ga", 0.6667, 0.6667, 0.1609], ["Ga", 0.8333, 1.0, 0.1609], ["Ga", 0.6667, 0.1667, 0.1609], ["Ga", 0.8333, 0.5, 0.1609], ["Ga", 0.0, 0.8333, 0.1609], ["Ga", 1.0, 0.3333, 0.1609], ["N", 0.0, 0.5, 0.1742], ["N", 0.1667, 0.8333, 0.1742], ["N", 0.0, 0.0, 0.1742], ["N", 0.1667, 0.3333, 0.1742], ["N", 0.3333, 0.6667, 0.1742], ["N", 0.3333, 0.1667, 0.1742], ["N", 0.5, 0.5, 0.1742], ["N", 0.6667, 0.8333, 0.1742], ["N", 0.5, 0.0, 0.1742], ["N", 0.6667, 0.3333, 0.1742], ["N", 0.8333, 0.6667, 0.1742], ["N", 0.8333, 0.1667, 0.1742], ["Ga", 0.0, 0.5, 0.2146], ["Ga", 0.1667, 0.8333, 0.2146], ["Ga", 0.0, 0.0, 0.2146], ["Ga", 0.1667, 0.3333, 0.2146], ["Ga", 0.3333, 0.6667, 0.2146], ["Ga", 0.3333, 0.1667, 0.2146], ["Ga", 0.5, 0.5, 0.2146], ["Ga", 0.6667, 0.8333, 0.2146], ["Ga", 0.5, 0.0, 0.2146], ["Ga", 0.6667, 0.3333, 0.2146], ["Ga", 0.8333, 0.6667, 0.2146], ["Ga", 0.8333, 0.1667, 0.2146], ["N", 0.1667, 0.6667, 0.2278], ["N", 0.3333, 1.0, 0.2278], ["N", 0.1667, 0.1667, 0.2278], ["N", 0.3333, 0.5, 0.2278], ["N", 0.5, 0.8333, 0.2278], ["N", 0.5, 0.3333, 0.2278], ["N", 0.6667, 0.6667, 0.2278], ["N", 0.8333, 1.0, 0.2278], ["N", 0.6667, 0.1667, 0.2278], ["N", 0.8333, 0.5, 0.2278], ["N", 0.0, 0.8333, 0.2278], ["N", 1.0, 0.3333, 0.2278], ["H", 0.3333, 1.0, 0.2489], ["H", 0.1667, 0.1667, 0.2489], ["H", 0.3333, 0.5, 0.2489], ["H", 0.5, 0.8333, 0.2489], ["H", 0.6667, 0.6667, 0.2489], ["H", 0.6667, 0.1667, 0.2489], ["H", 0.8333, 0.5, 0.2489], ["H", 0.0, 0.8333, 0.2489], ["H", 1.0, 0.3333, 0.2489], ["O", 0.8734, 0.9216, 0.8517], ["La", 0.8193, 0.2575, 0.9368], ["Si", 0.944, 0.6087, 0.8833], ["O", 0.1446, 0.3274, 0.7667], ["Si", 0.5741, 0.8972, 0.9444], ["O", 0.7008, 0.997, 0.9228], ["O", 0.5621, 0.0187, 0.9629], ["La", 0.3174, 0.3404, 0.8123], ["O", 0.2125, 0.9723, 0.6057], ["O", 0.492, 0.9785, 0.618], ["O", 0.461, 0.8297, 0.8281], ["O", 0.953, 0.1481, 0.6696], ["La", 0.6723, 0.2869, 0.8637], ["O", 0.6851, 0.3257, 0.9633], ["Si", 0.4059, 0.6709, 0.8423], ["O", 0.3454, 0.4763, 0.6594], ["O", 0.3388, 0.0547, 0.6565], ["La", 0.0605, 0.3462, 0.8679], ["O", 0.5677, 0.102, 0.8289], ["O", 0.9675, 0.0031, 0.6166], ["O", 0.1436, 0.0812, 0.8136], ["O", 0.6216, 0.8064, 0.9628], ["La", 0.5003, 0.9693, 0.7273], ["Si", 0.4392, 0.9571, 0.8414], ["O", 0.5026, 0.5174, 0.6997], ["O", 0.8905, 0.1663, 0.7885], ["Si", 0.0286, 0.3248, 0.7881], ["La", 0.1392, 0.9894, 0.86], ["O", 0.6385, 0.3148, 0.617], ["O", 0.0044, 0.5963, 0.6156], ["O", 0.8107, 0.6562, 0.9611], ["La", 0.1587, 0.2001, 0.7287], ["O", 0.7719, 0.8288, 0.7562], ["O", 0.2367, 0.2649, 0.8627], ["O", 0.1748, 0.0044, 0.9081], ["O", 0.776, 0.528, 0.6495], ["Si", 0.9268, 0.6439, 0.6379], ["O", 0.3079, 0.2474, 0.6873], ["O", 0.4459, 0.2212, 0.7933], ["O", 0.4883, 0.7513, 0.7298], ["O", 0.5773, 0.5222, 0.6145], ["La", 0.7142, 0.6443, 0.8477], ["O", 0.4593, 0.4522, 0.9625], ["O", 0.3554, 0.2265, 0.7462], ["O", 0.2836, 0.9208, 0.8314], ["O", 0.3406, 0.8026, 0.6831], ["O", 0.5172, 0.36, 0.6578], ["La", 0.129, 0.7721, 0.709], ["La", 0.1789, 0.5867, 0.937], ["O", 0.823, 0.29, 0.6672], ["La", 0.7898, 0.5983, 0.7753], ["O", 0.278, 0.8651, 0.7458], ["O", 0.4131, 0.3638, 0.9062], ["La", 0.0466, 0.611, 0.8219], ["La", 0.6016, 0.1415, 0.6538], ["O", 0.7827, 0.5628, 0.8916], ["O", 0.6422, 0.2517, 0.9101], ["O", 0.5895, 0.9895, 0.7703], ["Si", 0.9294, 0.2613, 0.6502], ["Si", 0.6285, 0.4387, 0.6332], ["O", 0.8156, 0.1844, 0.8674], ["La", 0.2667, 0.8366, 0.6374], ["La", 0.695, 0.2076, 0.7892], ["O", 0.647, 0.3444, 0.757], ["La", 0.4036, 0.04, 0.9201], ["O", 0.1018, 0.3567, 0.8185], ["La", 0.6306, 0.4617, 0.9354], ["La", 0.2228, 0.2453, 0.9394], ["O", 0.6838, 0.9741, 0.6864], ["La", 0.9072, 0.9687, 0.8027], ["Si", 0.8391, 0.9967, 0.6823], ["O", 0.4841, 0.1393, 0.6994], ["O", 0.3476, 0.1479, 0.9591], ["Si", 0.838, 0.8658, 0.6288], ["O", 0.4747, 0.9638, 0.8741], ["O", 0.0208, 0.763, 0.7935], ["O", 0.9907, 0.7311, 0.8597], ["O", 0.5077, 0.4076, 0.8523], ["O", 0.0836, 0.4006, 0.6465], ["O", 0.9102, 0.9834, 0.7114], ["La", 0.0069, 0.8312, 0.9381], ["O", 0.5138, 0.4733, 0.7734], ["O", 0.6875, 0.8279, 0.6169], ["Si", 0.4933, 0.3199, 0.7652], ["O", 0.9243, 0.749, 0.7297], ["O", 0.023, 0.0305, 0.9603], ["O", 0.2965, 0.6122, 0.6191], ["O", 0.9784, 0.4757, 0.9616], ["O", 0.4071, 0.5842, 0.815], ["O", 0.0492, 0.3642, 0.9141], ["Si", 0.908, 0.8818, 0.7372], ["Si", 0.2388, 0.4572, 0.6336], ["O", 0.0421, 0.9971, 0.7558], ["O", 0.1758, 0.3891, 0.9646], ["O", 0.7209, 0.7306, 0.8049], ["O", 0.8498, 0.1911, 0.621], ["O", 0.8263, 0.869, 0.6626], ["O", 0.7887, 0.5022, 0.8183], ["O", 0.0476, 0.6615, 0.9093], ["O", 0.2338, 0.3402, 0.6135], ["O", 0.2497, 0.6024, 0.8548], ["O", 0.966, 0.4299, 0.7839], ["La", 0.6899, 0.9504, 0.8757], ["O", 0.1961, 0.0042, 0.7048], ["Si", 0.3342, 0.1074, 0.687], ["Si", 0.4238, 0.4035, 0.6767], ["La", 0.5398, 0.7333, 0.7752], ["O", 0.5374, 0.7019, 0.8625], ["O", 0.401, 0.1623, 0.8742], ["O", 0.0374, 0.7317, 0.6615], ["Si", 0.3918, 0.305, 0.875], ["La", 0.2366, 0.977, 0.7828], ["O", 0.9386, 0.478, 0.8662], ["La", 0.5014, 0.7186, 0.685], ["O", 0.8729, 0.7375, 0.6187], ["O", 0.4239, 0.8111, 0.9293], ["O", 0.1765, 0.8088, 0.9605]]}, "structure_after_r2scan": {"lattice_angstrom": [[9.567, 5.524, 0.0], [-9.567, 5.524, 0.0], [0.0, 0.0, 48.415]], "sites_fractional": [["Ga", 0.9983, 0.5126, 0.581], ["Ga", 0.1711, 0.8491, 0.5754], ["Ga", 0.9999, 0.0007, 0.5799], ["Ga", 0.1724, 0.3322, 0.5782], ["Ga", 0.3299, 0.6595, 0.5806], ["Ga", 0.3158, 0.1378, 0.58], ["Ga", 0.5024, 0.4969, 0.5788], ["Ga", 0.6666, 0.834, 0.5788], ["Ga", 0.5018, 0.9961, 0.5809], ["Ga", 0.6567, 0.3245, 0.5791], ["Ga", 0.832, 0.6719, 0.5775], ["Ga", 0.8395, 0.1716, 0.5826], ["N", 0.1689, 0.6734, 0.5673], ["N", 0.3479, 0.0006, 0.5624], ["N", 0.1645, 0.1625, 0.5659], ["N", 0.3381, 0.5014, 0.5658], ["N", 0.4965, 0.8268, 0.5674], ["N", 0.487, 0.3205, 0.5672], ["N", 0.6661, 0.6674, 0.565], ["N", 0.8331, 0.0053, 0.5663], ["N", 0.6705, 0.1652, 0.5677], ["N", 0.8251, 0.4981, 0.5673], ["N", 0.9961, 0.834, 0.5645], ["N", 0.0047, 0.3434, 0.5687], ["Ga", 0.1676, 0.6675, 0.5263], ["Ga", 0.3365, 0.0015, 0.5241], ["Ga", 0.1666, 0.1656, 0.5258], ["Ga", 0.3347, 0.501, 0.5258], ["Ga", 0.4991, 0.8327, 0.5266], ["Ga", 0.4973, 0.3307, 0.5266], ["Ga", 0.6665, 0.6672, 0.5254], ["Ga", 0.8334, 0.0014, 0.5264], ["Ga", 0.667, 0.1654, 0.5269], ["Ga", 0.832, 0.4995, 0.5262], ["Ga", 0.9989, 0.8339, 0.5249], ["Ga", 0.9997, 0.3342, 0.5271], ["N", 0.0, 0.5, 0.5127], ["N", 0.1667, 0.8333, 0.5127], ["N", 0.0, 0.0, 0.5127], ["N", 0.1667, 0.3333, 0.5127], ["N", 0.3333, 0.6667, 0.5127], ["N", 0.3333, 0.1667, 0.5127], ["N", 0.5, 0.5, 0.5127], ["N", 0.6667, 0.8333, 0.5127], ["N", 0.5, 0.0, 0.5127], ["N", 0.6667, 0.3333, 0.5127], ["N", 0.8333, 0.6667, 0.5127], ["N", 0.8333, 0.1667, 0.5127], ["Ga", 0.0, 0.5, 0.4722], ["Ga", 0.1667, 0.8333, 0.4722], ["Ga", 0.0, 0.0, 0.4722], ["Ga", 0.1667, 0.3333, 0.4722], ["Ga", 0.3333, 0.6667, 0.4722], ["Ga", 0.3333, 0.1667, 0.4722], ["Ga", 0.5, 0.5, 0.4722], ["Ga", 0.6667, 0.8333, 0.4722], ["Ga", 0.5, 0.0, 0.4722], ["Ga", 0.6667, 0.3333, 0.4722], ["Ga", 0.8333, 0.6667, 0.4722], ["Ga", 0.8333, 0.1667, 0.4722], ["N", 0.1667, 0.6667, 0.459], ["N", 0.3333, 1.0, 0.459], ["N", 0.1667, 0.1667, 0.459], ["N", 0.3333, 0.5, 0.459], ["N", 0.5, 0.8333, 0.459], ["N", 0.5, 0.3333, 0.459], ["N", 0.6667, 0.6667, 0.459], ["N", 0.8333, 1.0, 0.459], ["N", 0.6667, 0.1667, 0.459], ["N", 0.8333, 0.5, 0.459], ["N", 0.0, 0.8333, 0.459], ["N", 1.0, 0.3333, 0.459], ["Ga", 0.1667, 0.6667, 0.4186], ["Ga", 0.3333, 1.0, 0.4186], ["Ga", 0.1667, 0.1667, 0.4186], ["Ga", 0.3333, 0.5, 0.4186], ["Ga", 0.5, 0.8333, 0.4186], ["Ga", 0.5, 0.3333, 0.4186], ["Ga", 0.6667, 0.6667, 0.4186], ["Ga", 0.8333, 1.0, 0.4186], ["Ga", 0.6667, 0.1667, 0.4186], ["Ga", 0.8333, 0.5, 0.4186], ["Ga", 0.0, 0.8333, 0.4186], ["Ga", 1.0, 0.3333, 0.4186], ["N", 0.0, 0.5, 0.4054], ["N", 0.1667, 0.8333, 0.4054], ["N", 0.0, 0.0, 0.4054], ["N", 0.1667, 0.3333, 0.4054], ["N", 0.3333, 0.6667, 0.4054], ["N", 0.3333, 0.1667, 0.4054], ["N", 0.5, 0.5, 0.4054], ["N", 0.6667, 0.8333, 0.4054], ["N", 0.5, 0.0, 0.4054], ["N", 0.6667, 0.3333, 0.4054], ["N", 0.8333, 0.6667, 0.4054], ["N", 0.8333, 0.1667, 0.4054], ["Ga", 0.0, 0.5, 0.3649], ["Ga", 0.1667, 0.8333, 0.3649], ["Ga", 0.0, 0.0, 0.3649], ["Ga", 0.1667, 0.3333, 0.3649], ["Ga", 0.3333, 0.6667, 0.3649], ["Ga", 0.3333, 0.1667, 0.3649], ["Ga", 0.5, 0.5, 0.3649], ["Ga", 0.6667, 0.8333, 0.3649], ["Ga", 0.5, 0.0, 0.3649], ["Ga", 0.6667, 0.3333, 0.3649], ["Ga", 0.8333, 0.6667, 0.3649], ["Ga", 0.8333, 0.1667, 0.3649], ["N", 0.1667, 0.6667, 0.3517], ["N", 0.3333, 1.0, 0.3517], ["N", 0.1667, 0.1667, 0.3517], ["N", 0.3333, 0.5, 0.3517], ["N", 0.5, 0.8333, 0.3517], ["N", 0.5, 0.3333, 0.3517], ["N", 0.6667, 0.6667, 0.3517], ["N", 0.8333, 1.0, 0.3517], ["N", 0.6667, 0.1667, 0.3517], ["N", 0.8333, 0.5, 0.3517], ["N", 0.0, 0.8333, 0.3517], ["N", 1.0, 0.3333, 0.3517], ["H", 0.3333, 1.0, 0.3307], ["H", 0.1667, 0.1667, 0.3307], ["H", 0.3333, 0.5, 0.3307], ["H", 0.5, 0.8333, 0.3307], ["H", 0.6667, 0.6667, 0.3307], ["H", 0.6667, 0.1667, 0.3307], ["H", 0.8333, 0.5, 0.3307], ["H", 0.0, 0.8333, 0.3307], ["H", 1.0, 0.3333, 0.3307], ["Ga", 0.9896, 0.4933, 0.9981], ["Ga", 0.1686, 0.8335, 0.9972], ["Ga", 0.004, 0.0074, 0.9983], ["Ga", 0.1692, 0.3435, 0.0008], ["Ga", 0.3333, 0.6658, 0.0071], ["Ga", 0.3385, 0.1687, 0.9965], ["Ga", 0.4955, 0.4961, 0.9994], ["Ga", 0.6622, 0.8273, 0.9996], ["Ga", 0.5027, 0.0027, 0.9996], ["Ga", 0.6685, 0.3347, 0.9998], ["Ga", 0.8268, 0.6626, 0.9988], ["Ga", 0.8323, 0.1646, 0.0085], ["N", 0.1624, 0.6627, 0.012], ["N", 0.3343, 0.9996, 0.0118], ["N", 0.1717, 0.1735, 0.012], ["N", 0.3359, 0.5026, 0.0155], ["N", 0.4994, 0.8353, 0.0139], ["N", 0.5004, 0.3307, 0.0132], ["N", 0.6625, 0.6644, 0.0134], ["N", 0.8312, 0.9957, 0.0131], ["N", 0.666, 0.1664, 0.0145], ["N", 0.8327, 0.5016, 0.0138], ["N", 0.0002, 0.835, 0.0112], ["N", 0.9978, 0.3333, 0.0145], ["Ga", 0.164, 0.6665, 0.0534], ["Ga", 0.3329, 0.0005, 0.0524], ["Ga", 0.1685, 0.1675, 0.0525], ["Ga", 0.3346, 0.4991, 0.055], ["Ga", 0.5015, 0.8353, 0.0543], ["Ga", 0.4994, 0.3323, 0.0529], ["Ga", 0.6661, 0.6654, 0.0532], ["Ga", 0.8336, 0.9971, 0.0541], ["Ga", 0.6646, 0.1673, 0.0546], ["Ga", 0.8329, 0.5005, 0.0533], ["Ga", 0.9997, 0.8331, 0.0521], ["Ga", 0.0019, 0.3357, 0.0546], ["N", 0.0, 0.5, 0.0669], ["N", 0.1667, 0.8333, 0.0669], ["N", 0.0, 0.0, 0.0669], ["N", 0.1667, 0.3333, 0.0669], ["N", 0.3333, 0.6667, 0.0669], ["N", 0.3333, 0.1667, 0.0669], ["N", 0.5, 0.5, 0.0669], ["N", 0.6667, 0.8333, 0.0669], ["N", 0.5, 0.0, 0.0669], ["N", 0.6667, 0.3333, 0.0669], ["N", 0.8333, 0.6667, 0.0669], ["N", 0.8333, 0.1667, 0.0669], ["Ga", 0.0, 0.5, 0.1073], ["Ga", 0.1667, 0.8333, 0.1073], ["Ga", 0.0, 0.0, 0.1073], ["Ga", 0.1667, 0.3333, 0.1073], ["Ga", 0.3333, 0.6667, 0.1073], ["Ga", 0.3333, 0.1667, 0.1073], ["Ga", 0.5, 0.5, 0.1073], ["Ga", 0.6667, 0.8333, 0.1073], ["Ga", 0.5, 0.0, 0.1073], ["Ga", 0.6667, 0.3333, 0.1073], ["Ga", 0.8333, 0.6667, 0.1073], ["Ga", 0.8333, 0.1667, 0.1073], ["N", 0.1667, 0.6667, 0.1205], ["N", 0.3333, 1.0, 0.1205], ["N", 0.1667, 0.1667, 0.1205], ["N", 0.3333, 0.5, 0.1205], ["N", 0.5, 0.8333, 0.1205], ["N", 0.5, 0.3333, 0.1205], ["N", 0.6667, 0.6667, 0.1205], ["N", 0.8333, 1.0, 0.1205], ["N", 0.6667, 0.1667, 0.1205], ["N", 0.8333, 0.5, 0.1205], ["N", 0.0, 0.8333, 0.1205], ["N", 1.0, 0.3333, 0.1205], ["Ga", 0.1667, 0.6667, 0.1609], ["Ga", 0.3333, 1.0, 0.1609], ["Ga", 0.1667, 0.1667, 0.1609], ["Ga", 0.3333, 0.5, 0.1609], ["Ga", 0.5, 0.8333, 0.1609], ["Ga", 0.5, 0.3333, 0.1609], ["Ga", 0.6667, 0.6667, 0.1609], ["Ga", 0.8333, 1.0, 0.1609], ["Ga", 0.6667, 0.1667, 0.1609], ["Ga", 0.8333, 0.5, 0.1609], ["Ga", 0.0, 0.8333, 0.1609], ["Ga", 1.0, 0.3333, 0.1609], ["N", 0.0, 0.5, 0.1742], ["N", 0.1667, 0.8333, 0.1742], ["N", 0.0, 0.0, 0.1742], ["N", 0.1667, 0.3333, 0.1742], ["N", 0.3333, 0.6667, 0.1742], ["N", 0.3333, 0.1667, 0.1742], ["N", 0.5, 0.5, 0.1742], ["N", 0.6667, 0.8333, 0.1742], ["N", 0.5, 0.0, 0.1742], ["N", 0.6667, 0.3333, 0.1742], ["N", 0.8333, 0.6667, 0.1742], ["N", 0.8333, 0.1667, 0.1742], ["Ga", 0.0, 0.5, 0.2146], ["Ga", 0.1667, 0.8333, 0.2146], ["Ga", 0.0, 0.0, 0.2146], ["Ga", 0.1667, 0.3333, 0.2146], ["Ga", 0.3333, 0.6667, 0.2146], ["Ga", 0.3333, 0.1667, 0.2146], ["Ga", 0.5, 0.5, 0.2146], ["Ga", 0.6667, 0.8333, 0.2146], ["Ga", 0.5, 0.0, 0.2146], ["Ga", 0.6667, 0.3333, 0.2146], ["Ga", 0.8333, 0.6667, 0.2146], ["Ga", 0.8333, 0.1667, 0.2146], ["N", 0.1667, 0.6667, 0.2278], ["N", 0.3333, 1.0, 0.2278], ["N", 0.1667, 0.1667, 0.2278], ["N", 0.3333, 0.5, 0.2278], ["N", 0.5, 0.8333, 0.2278], ["N", 0.5, 0.3333, 0.2278], ["N", 0.6667, 0.6667, 0.2278], ["N", 0.8333, 1.0, 0.2278], ["N", 0.6667, 0.1667, 0.2278], ["N", 0.8333, 0.5, 0.2278], ["N", 0.0, 0.8333, 0.2278], ["N", 1.0, 0.3333, 0.2278], ["H", 0.3333, 1.0, 0.2489], ["H", 0.1667, 0.1667, 0.2489], ["H", 0.3333, 0.5, 0.2489], ["H", 0.5, 0.8333, 0.2489], ["H", 0.6667, 0.6667, 0.2489], ["H", 0.6667, 0.1667, 0.2489], ["H", 0.8333, 0.5, 0.2489], ["H", 0.0, 0.8333, 0.2489], ["H", 1.0, 0.3333, 0.2489], ["O", 0.8376, 0.9225, 0.8514], ["La", 0.7943, 0.2446, 0.9319], ["Si", 0.9167, 0.6073, 0.8829], ["O", 0.0963, 0.3122, 0.7645], ["Si", 0.5581, 0.8886, 0.9449], ["O", 0.6679, 0.9845, 0.9205], ["O", 0.5495, 0.0145, 0.9626], ["La", 0.2898, 0.3377, 0.8131], ["O", 0.2061, 0.9713, 0.6053], ["O", 0.4834, 0.9784, 0.6186], ["O", 0.4222, 0.8207, 0.8292], ["O", 0.9408, 0.1476, 0.6695], ["La", 0.6454, 0.2959, 0.8649], ["O", 0.6763, 0.3204, 0.963], ["Si", 0.3738, 0.6645, 0.844], ["O", 0.3378, 0.4808, 0.6599], ["O", 0.3295, 0.0632, 0.6555], ["La", 0.0379, 0.3482, 0.8677], ["O", 0.5546, 0.0903, 0.8343], ["O", 0.9651, 0.003, 0.6167], ["O", 0.118, 0.0811, 0.814], ["O", 0.6319, 0.8197, 0.9628], ["La", 0.4526, 0.9635, 0.7286], ["Si", 0.4057, 0.95, 0.8433], ["O", 0.4906, 0.521, 0.7009], ["O", 0.8514, 0.1539, 0.791], ["Si", 0.9913, 0.3113, 0.7884], ["La", 0.1158, 0.9909, 0.8602], ["O", 0.6235, 0.3104, 0.6174], ["O", 0.9972, 0.5946, 0.6154], ["O", 0.8007, 0.651, 0.9616], ["La", 0.1309, 0.1938, 0.7282], ["O", 0.7418, 0.8293, 0.7569], ["O", 0.2078, 0.2608, 0.8642], ["O", 0.1507, 0.0065, 0.9085], ["O", 0.7667, 0.525, 0.6488], ["Si", 0.9165, 0.6408, 0.6371], ["O", 0.2964, 0.2514, 0.6881], ["O", 0.425, 0.2095, 0.7953], ["O", 0.4618, 0.7561, 0.7319], ["O", 0.5665, 0.5207, 0.6146], ["La", 0.6842, 0.6472, 0.8484], ["O", 0.4564, 0.461, 0.9635], ["O", 0.3195, 0.2041, 0.749], ["O", 0.2588, 0.9268, 0.8311], ["O", 0.3196, 0.8067, 0.6846], ["O", 0.5094, 0.366, 0.659], ["La", 0.0891, 0.7617, 0.7092], ["La", 0.1617, 0.5808, 0.9356], ["O", 0.8159, 0.2941, 0.6673], ["La", 0.7421, 0.5946, 0.7747], ["O", 0.2325, 0.8477, 0.7467], ["O", 0.3925, 0.3619, 0.9065], ["La", 0.0005, 0.6046, 0.8203], ["La", 0.5921, 0.1409, 0.6554], ["O", 0.7526, 0.5528, 0.891], ["O", 0.6057, 0.2464, 0.9105], ["O", 0.5388, 0.9845, 0.7727], ["Si", 0.9219, 0.2642, 0.6503], ["Si", 0.6164, 0.4365, 0.6335], ["O", 0.793, 0.1986, 0.8779], ["La", 0.2568, 0.8409, 0.6385], ["La", 0.6608, 0.2039, 0.791], ["O", 0.6146, 0.3366, 0.7574], ["La", 0.3771, 0.035, 0.9204], ["O", 0.0744, 0.346, 0.8179], ["La", 0.6111, 0.4528, 0.936], ["La", 0.1977, 0.2441, 0.938], ["O", 0.6664, 0.971, 0.683], ["La", 0.8817, 0.9604, 0.8025], ["Si", 0.8231, 0.9949, 0.6809], ["O", 0.4684, 0.1429, 0.6992], ["O", 0.3362, 0.1549, 0.9587], ["Si", 0.8335, 0.8662, 0.6286], ["O", 0.4201, 0.9392, 0.8764], ["O", 0.9757, 0.7655, 0.7948], ["O", 0.9602, 0.7334, 0.8604], ["O", 0.4781, 0.409, 0.8525], ["O", 0.0773, 0.404, 0.6482], ["O", 0.8821, 0.9811, 0.7115], ["La", 0.9883, 0.8291, 0.9384], ["O", 0.473, 0.4546, 0.7749], ["O", 0.6846, 0.8306, 0.6164], ["Si", 0.4602, 0.3047, 0.7669], ["O", 0.886, 0.7432, 0.7292], ["O", 0.0095, 0.0311, 0.961], ["O", 0.2873, 0.6129, 0.6193], ["O", 0.9671, 0.4671, 0.9614], ["O", 0.3747, 0.5806, 0.8162], ["O", 0.0459, 0.3508, 0.9145], ["Si", 0.8757, 0.8788, 0.7375], ["Si", 0.2304, 0.4593, 0.6342], ["O", 0.0135, 0.9919, 0.7552], ["O", 0.177, 0.3986, 0.9654], ["O", 0.6797, 0.7255, 0.8052], ["O", 0.8476, 0.1973, 0.6207], ["O", 0.8214, 0.8697, 0.6622], ["O", 0.7534, 0.4987, 0.8183], ["O", 0.018, 0.654, 0.9093], ["O", 0.2229, 0.3409, 0.6143], ["O", 0.2205, 0.5915, 0.8577], ["O", 0.9278, 0.4167, 0.7854], ["La", 0.6607, 0.9582, 0.8727], ["O", 0.1806, 0.0004, 0.7032], ["Si", 0.3187, 0.1097, 0.6862], ["Si", 0.4142, 0.4077, 0.6777], ["La", 0.5062, 0.748, 0.7785], ["O", 0.5084, 0.7015, 0.8637], ["O", 0.3767, 0.1619, 0.8734], ["O", 0.0242, 0.7315, 0.6608], ["Si", 0.3652, 0.3035, 0.8753], ["La", 0.2074, 0.975, 0.7833], ["O", 0.9134, 0.4798, 0.865], ["La", 0.4803, 0.7195, 0.688], ["O", 0.8646, 0.7356, 0.6181], ["O", 0.4014, 0.7845, 0.9345], ["O", 0.1664, 0.8161, 0.9596]]}, "definitions": "The barrier for holes is the channel's valence edge less the insulator's, and that for electrons is the insulator's conduction edge less the channel's. By our own rule, the glass's valence edge passes over one filled level for every 20 anions, which in oxides usually puts it 0.2 to 0.7 eV under the highest, and with nitrogen can put it further. Its conduction edge passes over up to as many empty levels that are spread over fewer than ten atoms.", "run_times": ["r²SCAN and HSE06 on the channel's crystal (4 atoms): 11 s on 16 vCPUs (Intel Xeon).", "melt, quench and vibrations of the glass with PET-MAD, 6 runs (100 atoms): 1,531 to 2,599 s each on 4 vCPUs (AMD EPYC).", "r²SCAN relaxation of the glass in the DFT code, 6 runs (100 atoms): 172 to 604 s each on 16 vCPUs (AMD EPYC, Intel Xeon).", "levels of the glass in the DFT code, once with HSE06 and twice with dielectric-dependent PBE0, 6 runs (100 atoms): 292 to 605 s each on 16 vCPUs (AMD EPYC, Intel Xeon).", "melt and quench of the insulator on the channel with PET-MAD, 10 runs (285 atoms): 724 to 1,860 s each on 16 vCPUs (AMD EPYC, Intel Xeon).", "r²SCAN relaxation of the stack in the DFT code, 10 runs (375 atoms): 488 to 1,026 s each on 16 vCPUs (AMD EPYC, Intel Xeon)."]}